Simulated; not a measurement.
{"formula": "C18H28F6O6Zn", "space_group": "P-1", "property": "spin–orbit splittings at the band edges", "method": {"name": "r²SCAN with spin–orbit coupling", "program": "dft", "known_error": "In our tests on 11 semiconductors with no atom heavier than tellurium, r²SCAN's split-off energies were typically 5% under the measured ones (in Carrier and Wei, arXiv:cond-mat/0403409), while its gaps are usually too narrow, and its spin splittings have had only one test against measurement (Sakano et al., arXiv:1205.3005)."}, "notes": ["The bands, and so the gap, were made self-consistent with spin–orbit coupling, with no atom moved.", "The crystal has an inversion, which with time reversal keeps every level twofold, so no band's spins are split.", "Coordinates of k are in the reciprocal axes of the conventional cell.", "The remaining notes are on the crystal's structure and ground state.", "In a crystal of molecules, the gap in r²SCAN+rVV10 was typically 35 to 45% narrower than by G₀W₀ in our tests."], "structure": {"cell": {"a": 5.338, "b": 8.568, "c": 11.802, "alpha": 78.7, "beta": 82.22, "gamma": 88.67}, "sites": [["Zn", "1a", 0, 0, 0], ["H", "2i", 0.0658, 0.4357, 0.6705], ["H", "2i", 0.0376, 0.3129, 0.5682], ["H", "2i", 0.0885, 0.6438, 0.0428], ["H", "2i", 0.152, 0.9839, 0.6322], ["H", "2i", 0.2757, 0.4606, 0.5385], ["H", "2i", 0.2754, 0.6404, 0.9064], ["H", "2i", 0.3508, 0.9081, 0.3897], ["H", "2i", 0.3649, 0.7245, 0.4874], ["H", "2i", 0.3388, 0.7334, 0.2285], ["H", "2i", 0.4117, 0.4018, 0.7911], ["H", "2i", 0.3688, 0.5617, 0.3375], ["H", "2i", 0.4186, 0.6081, 0.0373], ["H", "2i", 0.4066, 0.1295, 0.5195], ["H", "2i", 0.4836, 0.8674, 0.9449], ["C", "2i", 0.084, 0.1024, 0.2115], ["C", "2i", 0.0939, 0.0015, 0.7199], ["C", "2i", 0.1712, 0.373, 0.6074], ["C", "2i", 0.1829, 0.2345, 0.2647], ["C", "2i", 0.2001, 0.1316, 0.7563], ["C", "2i", 0.2724, 0.6734, 0.9915], ["C", "2i", 0.3593, 0.2554, 0.6658], ["C", "2i", 0.4791, 0.8179, 0.4278], ["C", "2i", 0.4738, 0.6545, 0.2733], ["O", "2i", 0.1607, 0.1554, 0.8588], ["O", "2i", 0.1856, 0.1067, 0.1069], ["O", "2i", 0.3091, 0.8406, 0.9795], ["F", "2i", 0.0698, 0.239, 0.3729], ["F", "2i", 0.15, 0.3779, 0.1979], ["F", "2i", 0.4328, 0.2178, 0.2704]], "relaxed_in": "r²SCAN+rVV10", "starting_structure": "a measured one from the Crystallography Open Database"}, "values": {"r²SCAN_gap_without_the_coupling_eV": 3.19, "r²SCAN_gap_with_the_coupling_eV": 3.19, "valence_top_at": "zone-boundary point k = (0.5, 0.5, 0.5)", "conduction_bottom_at": "zone-boundary point k = (0, 0.5, 0.5)", "valence_spin_splitting_meV": 0, "valence_spin_splitting_coefficient_α_eV_Å": 0, "conduction_spin_splitting_meV": 0, "conduction_spin_splitting_coefficient_α_eV_Å": 0}, "ground_state": {"method": "r²SCAN+rVV10", "program": "dft", "energy_above_hull_meV_per_atom": 205, "magnetic_order": "none"}, "notes_on_the_results": {"notes": ["Without the coupling, neither edge is a threefold level that lies clear of the other bands, so no split-off energy is given.", "The remaining notes are on the crystal's structure and ground state.", "Its volume ends 6% smaller than in the measured structure from which it began. The calculation leaves out thermal and zero-point expansion."]}, "run_times": {"this_property": ["r²SCAN single point, 2 runs (59 atoms): 11 s (20 k-points) and 14 s (84 k-points) on 16 vCPUs.", "r²SCAN single point with band energies, 2 runs (59 atoms, 20 k-points): 18 s (bands at 60 k-points) and 20 s (bands at 105 k-points) on 16 vCPUs.", "r²SCAN+SOC single point with band energies (59 atoms, 20 k-points, with a search for the band edges over many further k-points): 44 s on 16 vCPUs (Intel Xeon).", "Together these used 29 vCPU-minutes."]}}